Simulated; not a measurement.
{"formula": "TiVCoAl", "space_group": "F-43m", "property": "effective masses", "method": {"name": "r²SCAN without spin–orbit coupling or phonons, as the bare bands' conductivity masses, averaged over each edge's carriers at 300 K", "program": "The DFT code and BoltzTraP2 26.3.1", "known_error": "We have no test on magnets, whose masses depend strongly on the functional."}, "notes": ["The distance to the next band is the least at one k-point, among the states within 0.1 eV of the edge.", "A density-of-states mass is that of one band with both spins which would hold as many carriers.", "The moments are held in their order, which a real crystal may have lost at 300 K. Another order, even of nearly the same energy, can halve or double a heavy mass.", "Coordinates of k are in the reciprocal axes of the conventional cell.", "The remaining notes are on the crystal's structure and ground state.", "r²SCAN puts the magnetic metals Cr, Fe and Co too low in energy beside many of their compounds, so one that has been made can seem unstable, most of all where that element is among its competing phases.", "In an intermetallic compound, boride, carbide or silicide of a transition metal, the gap in r²SCAN can be too wide as well as too narrow.", "r²SCAN can choose the wrong magnetic order, or give one to a crystal that really has none."], "caution": "Some of these results are doubtful; see the notes after them.", "values": {"electron_mass_mₑ": 2.4, "electron_density_of_states_mass_mₑ": 9.2, "effective_density_of_conduction_states_at_300_K_per_cm3": 7e+20, "conduction_bottom_at": "near k = (0.46, 0.46, 0)", "distance_to_the_next_conduction_band_of_its_spin_eV": 0.0, "distance_to_the_conduction_bottom_of_the_other_spin_eV": 0.03, "hole_mass_mₑ": 0.89, "hole_density_of_states_mass_mₑ": 1.1, "effective_density_of_valence_states_at_300_K_per_cm3": 2.8e+19, "valence_top_at": "Γ", "distance_to_the_next_valence_band_of_its_spin_eV": 0.0, "distance_to_the_valence_top_of_the_other_spin_eV": 0.39}, "structure": {"cell": {"a": 6.008}, "sites": [["Ti", "4a", 0, 0, 0], ["V", "4c", 0.25, 0.25, 0.25], ["Co", "4d", 0.75, 0.75, 0.75], ["Al", "4b", 0.5, 0.5, 0.5]], "relaxed_in": "r²SCAN", "starting_structure": "a calculated one from the Open Quantum Materials Database"}, "ground_state": {"method": "r²SCAN", "program": "dft", "energy_above_hull_meV_per_atom": 31, "magnetic_order": "ferromagnetic"}, "notes_on_the_results": {"notes": ["Three bands of one spin meet at the valence top, to within 5 meV.", "HSE06 puts the conduction bottom at X, so the electrons' masses may differ from these.", "HSE06 puts the valence top in the other spin, so the holes' masses may differ from these."]}, "run_times": {"this_property": ["r²SCAN single point with band energies, 7 runs (4 atoms, 9×9×9 k-mesh, spin-polarised): from 6 s (bands at 1 k-point) to 20 s (bands at 320 k-points) on 4 vCPUs (AMD EPYC), summing to 99 s.", "BoltzTraP2, band interpolation and Boltzmann transport (4 atoms, 13 bands, 558 irreducible k-points): 80 s on 4 vCPUs (AMD EPYC).", "Together these used 12 vCPU-minutes."]}}